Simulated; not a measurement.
{"formula": "ZrSe3", "space_group": "Cmcm", "property": "Seebeck coefficient against doping and temperature", "of": {"carriers": "electrons"}, "method": {"name": "Boltzmann equation at a constant relaxation time, on r²SCAN's bands with spin–orbit coupling and without rVV10", "program": "The DFT code and BoltzTraP2 26.3.1", "known_error": "In our tests on 18 doped crystals with gaps under 1 eV in r²SCAN, it missed 76 measured coefficients by 24 μV/K in the median, and nine in ten by under 100. Our checks add no k-points between the lines that a note describes, so a value can occasionally be off by several times what they show, above all where many bands cross near an edge, as in a supercell."}, "notes": ["The undoped values hang on the gap, and the coefficient above all on the assumption that electrons and holes have the same relaxation time. At 300 K they hold only for a perfect crystal, since a real one's defects can outnumber so few carriers.", "Each mass is that of one parabolic band with as many electrons and the same conductivity or Seebeck coefficient. Those are of the electrons alone, and count the undoped crystal's own among them.", "While one sign of carrier conducts, the coefficient depends on how the relaxation time changes with energy, and not on its length. The second set of values has scattering in proportion to the density of states, which in doped crystals missed measurements by more, nearly always falling short, and sometimes had the wrong sign.", "Doping only moves the Fermi level in the static crystal's bands, which is crude at 10²¹ per cm³. Phonon drag and polarons are left out, and whether the crystal can be so doped or so heated isn't calculated."], "caution": "Some of these results are doubtful; see the notes after them.", "structure": {"cell": {"a": 5.436, "b": 19.131, "c": 3.763}, "sites": [["Zr", "4c", 0, 0.173, 0.25], ["Se", "4c", 0, 0.7232, 0.25], ["Se", "8g", 0.2162, 0.9121, 0.25]], "relaxed_in": "r²SCAN+rVV10", "starting_structure": "a calculated one from the Alexandria database"}, "values": {"net_doping_per_cm3": [1e+18, 1e+19, 1e+20, 1e+21], "seebeck_coefficient_microvolt_per_K": {"300 K": [-546, -350, -172, -40], "600 K": [-438, -434, -244, -88], "900 K": [-238, -338, -290, -123]}, "seebeck_coefficient_with_scattering_by_density_of_states_microvolt_per_K": {"300 K": [-477, -284, -131, -10], "600 K": [-421, -394, -212, -38], "900 K": [-245, -319, -250, -73]}, "seebeck_coefficient_by_axis_microvolt_per_K": {"a": {"300 K": [-553, -357, -177, -40], "600 K": [-577, -441, -247, -87], "900 K": [-448, -437, -294, -122]}, "b": {"300 K": [-462, -264, -68, -54], "600 K": [-277, -324, -135, -99], "900 K": [25, -128, -192, -121]}, "c": {"300 K": [-509, -314, -144, -31], "600 K": [478, -294, -228, -110], "900 K": [428, 368, -218, -181]}}, "conductivity_over_relaxation_time_1e18_per_ohm_m_s": {"300 K": [0.074, 0.74, 7.2, 70], "600 K": [0.12, 0.72, 7.1, 69], "900 K": [0.88, 1.2, 7.0, 67]}, "conductivity_over_relaxation_time_by_axis_1e18_per_ohm_m_s": {"a": {"300 K": [0.2, 2.0, 20, 200], "600 K": [0.31, 2.0, 20, 200], "900 K": [2.0, 3.1, 20, 200]}, "b": {"300 K": [0.013, 0.13, 0.78, 0.91], "600 K": [0.011, 0.058, 0.43, 1.2], "900 K": [0.061, 0.069, 0.3, 1.4]}, "c": {"300 K": [0.0067, 0.065, 0.53, 3.8], "600 K": [0.045, 0.056, 0.48, 4.1], "900 K": [0.6, 0.41, 0.52, 4.9]}}, "undoped_seebeck_coefficient_microvolt_per_K": {"300 K": -342, "600 K": -253, "900 K": -220}, "undoped_seebeck_coefficient_with_scattering_by_density_of_states_microvolt_per_K": {"300 K": -391, "600 K": -266, "900 K": -231}, "undoped_seebeck_coefficient_by_axis_microvolt_per_K": {"a": {"300 K": -893, "600 K": -569, "900 K": -448}, "b": {"300 K": -456, "600 K": -62, "900 K": 45}, "c": {"300 K": 948, "600 K": 564, "900 K": 430}}, "undoped_conductivity_over_relaxation_time_1e18_per_ohm_m_s": {"300 K": 0.00019, "600 K": 0.088, "900 K": 0.85}, "undoped_conductivity_over_relaxation_time_by_axis_1e18_per_ohm_m_s": {"a": {"300 K": 0.00039, "600 K": 0.19, "900 K": 1.9}, "b": {"300 K": 3.2e-05, "600 K": 0.0085, "900 K": 0.061}, "c": {"300 K": 0.00017, "600 K": 0.07, "900 K": 0.63}}, "undoped_carriers_of_each_sign_per_cm3": {"300 K": 1700000000000000.0, "600 K": 8.5e+17, "900 K": 8.8e+18}, "fermi_level_above_the_conduction_band_bottom_eV": {"300 K": [-0.09, -0.03, 0.04, 0.26], "600 K": [-0.23, -0.13, 0.0, 0.24], "900 K": [-0.25, -0.21, -0.05, 0.22]}, "conductivity_mass_in_electron_masses": {"300 K": [0.38, 0.38, 0.39, 0.41], "600 K": [0.4, 0.4, 0.4, 0.41], "900 K": [0.4, 0.4, 0.4, 0.42]}, "seebeck_mass_in_electron_masses": {"300 K": [1.5, 1.5, 1.6, 1.3], "600 K": [1.5, 1.5, 1.5, 1.5], "900 K": [1.5, 1.5, 1.5, 1.6]}, "highest_power_factor_over_relaxation_time_1e10_W_per_m_K2_s": {"300 K": 22, "600 K": 53, "900 K": 100}, "doping_at_that_power_factor_per_cm3": {"300 K": 2e+20, "600 K": 1e+21, "900 K": 1e+21}, "seebeck_coefficient_at_that_power_factor_microvolt_per_K": {"300 K": -138, "600 K": -88, "900 K": -123}, "with_a_coefficient_of_at_least_100_microvolt_per_K": {"highest_power_factor_over_relaxation_time_1e10_W_per_m_K2_s": {"600 K": 52}, "doping_at_that_power_factor_per_cm3": {"600 K": 3e+20}, "seebeck_coefficient_at_that_power_factor_microvolt_per_K": {"600 K": -148}}, "gap_of_these_bands_eV": 0.52}, "ground_state": {"method": "r²SCAN+rVV10", "program": "dft", "energy_above_hull_meV_per_atom": 6, "magnetic_order": "none"}, "notes_on_the_results": {"notes": ["The undoped crystal's own electrons and holes change the coefficient by 10 μV/K or more up to 10¹⁸ per cm³ at 600 K and up to 10¹⁹ at 900 K, and the second set's often at heavier doping and lower temperature too. Those values hang on the gap, and on giving electrons and holes the same relaxation time. r²SCAN usually makes a gap too narrow.", "The bands have a gap of 0.52 eV, against a gap of 0.57 eV without spin–orbit coupling.", "Within 0.3 eV of their bottom, the conduction bands have minima at a point near k = (0.49, 0.01, 0) (2 valleys). Here k is in the reciprocal axes of the conventional cell. Valleys with a barrier of under 15 meV between them count as one. Where two bands cross, the interpolation can make the crossing look like a valley.", "The sums count the calculated bands' states within 1.2 eV of the band edges, with BoltzTraP2's limit on the Fermi function's argument (fd._FD_XMAX) set to 60. For the second set, our script finds the mean squared velocity at each energy in bins of 0.005 meV, on up to eight randomly shifted k-meshes.", "BoltzTraP2 interpolated the bands from 1,158 k-points that symmetry leaves distinct, and misses further points near the edges by about 1 meV. The crystal's lattice planes lie up to 9.6 Å apart, so each k-point near a band edge was put on a line of 16 across the zone, at right angles to those planes. As a check, the sums were repeated with lines of half as many, and with a Fourier series that is smoother from one line to the next, each time with other random shifts. That changes the given tables of Seebeck coefficients and conductivities by 1% or less, with a coefficient's size taken as at least 86 μV/K and at most 500.", "The values without an axis are for grains of all orientations side by side. It can conduct under 5% as well along b and along c as it does at best, so the coefficient there is of little use, and a few carriers of the other sign can set it.", "The highest power factor is sought among the dopings of 10¹⁷ to 10²¹ per cm³ that give the coefficient the carriers' own sign, and leave the Fermi level within 0.5 eV of the gap. At 600 and 900 K it is still rising at one of those limits. At 600 K its coefficient is under 100 μV/K in size, so the carriers' own conduction of heat would leave a poor thermoelectric.", "The remaining notes are on the crystal's structure and ground state.", "The crystal lies 6 meV per atom above another structure of this formula, a measured one (COD 1538873) in space group P2_1/m.", "At its size, the gap in r²SCAN+rVV10 is typically 20 to 40% too narrow, by our tests, and can be under half the real one."]}, "run_times": {"this_property": ["r²SCAN single point, 2 runs (8 atoms): 6 s (48 k-points) and 10 s (192 k-points) on 4 vCPUs (AMD EPYC).", "r²SCAN single point with band energies, 3 runs (8 atoms, 120 k-points): from 12 s (bands at 26 k-points) to 22 s (bands at 127 k-points) on 4 vCPUs (AMD EPYC), summing to 47 s.", "r²SCAN+SOC single point with band energies, 3 runs (8 atoms, 96 k-points): from 15 s (bands at 49 k-points) to 43 s (bands at 256 k-points) on 16 vCPUs (AMD EPYC), summing to 92 s.", "r²SCAN+SOC single point with band energies, 4 runs (8 atoms, 96 k-points, bands at 193 k-points): 2.5 to 8.1 min each on 4 vCPUs (Intel Xeon), summing to 20 min.", "BoltzTraP2, band interpolation and Boltzmann transport, 3 runs (8 atoms, 10 bands): from 18 s to 29 s (both of those: 1,158 irreducible k-points) on 4 vCPUs (AMD EPYC), summing to 66 s.", "BoltzTraP2, band interpolation and search for valleys (8 atoms, 10 bands, 392 irreducible k-points): 4 s on 4 vCPUs (AMD EPYC).", "Together these used 1.9 vCPU-hours."]}}